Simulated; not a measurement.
{"formula": "Cu2Ga2TeSe3", "space_group": "C2", "property": "second-order optical susceptibility", "method": {"name": "r²SCAN perturbation theory to third order, for the electrons at low frequency with the ions held", "program": "The DFT code, with our own scripts for the figures over directions", "known_error": "The error of these figures isn't known, since our tests against measurement counted no such run."}, "notes": ["The response has local fields but no excitons, and keeps r²SCAN's own gap, which is about 0.6 eV on its k-mesh, though a mesh can miss the band edges.", "The values leave out spin–orbit coupling.", "The remaining notes are on the crystal's structure and ground state.", "r²SCAN puts Cu's and Ag's filled d levels too high, so such a compound's gap is typically 0.6 to 1.1 eV too narrow, and can close."], "caution": "Some of these results are doubtful; see the notes after them.", "structure": {"cell": {"a": 12.649, "b": 5.708, "c": 5.725, "beta": 116.44}, "sites": [["Cu", "4c", 0.1316, 0, 0.8687], ["Ga", "4c", 0.1282, 0.5234, 0.3879], ["Te", "2a", 0, 0.2505, 0], ["Se", "2b", 0, 0.77, 0.5], ["Se", "4c", 0.2498, 0.2641, 0.7513]], "relaxed_in": "r²SCAN", "starting_structure": "a calculated one from the Open Quantum Materials Database"}, "values": {"powder_d_pm_per_V": null, "largest_d_with_pump_and_harmonic_polarised_alike_pm_per_V": null}, "ground_state": {"method": "r²SCAN", "program": "dft", "energy_above_hull_meV_per_atom": 14, "magnetic_order": "none"}, "notes_on_the_results": {"notes": ["This run failed a check, so its figures are only in these notes, as calculated, and aren't given as values. In r²SCAN the least direct gap is only 0.57 eV, which is too small for us to rely on a response of third order. The program's own bound on the numerical error of its third-order response, in r²SCAN, stayed over a quarter of the largest entry on the meshes that were tried.", "d = χ⁽²⁾/2 in pm/V, with x along a, y along b and z normal to both: d₂₃ = −94.3, d₁₄ = −73.4, d₁₆ = +60.2, d₂₂ = −14.1, and symmetry gives the rest.", "Kurtz and Perry's root mean square over orientations, as for a powder, is 92.1 pm/V. With the pump and its harmonic polarised alike, d reaches 145 pm/V, at θ = 41° from z and φ = 63° from x.", "The electrons' refractive index at low frequency is 3.176 for light polarised at θ = 10° from z and φ = 180° from x; 3.200 along b; 3.223 at θ = 80° from z and φ = 0° from x (x lies along a, and z is normal to a and b). Miller's ratio, the powder's d over the cube of the mean susceptibility of 9.24, is 0.117 pm/V.", "The k-points, the basis and the real-space grids leave an error of up to about 75% of the largest entry of χ⁽²⁾. That is the program's own bound, whose part from the k-points was 2 to 25 times the true error in our tests. Where copper's 3d shell is filled, it lies too high in r²SCAN, which tends to make the gap far too narrow, so the electrons' response may be several times too large."]}, "run_times": {"this_property": ["r²SCAN DFPT Raman tensors and χ⁽²⁾ with their ground state (8 atoms, 4×4×4 k-mesh, 10×10×10 k-mesh for the field's response in a reduced basis): 59 min on 16 vCPUs (AMD EPYC).", "r²SCAN DFPT Raman tensors and χ⁽²⁾ with their ground state, 2 runs (8 atoms, 12×12×12 k-mesh for the field's response in a reduced basis): 73 min (6×6×6 k-mesh) and 94 min (8×8×8 k-mesh) on 32 vCPUs.", "Together these used 105 vCPU-hours."]}}